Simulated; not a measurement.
{"formula": "KNpPuCl6", "space_group": "P-31c", "property": "band gap", "method": {"name": "HSE06, without phonons or spin–orbit coupling", "program": "dft", "known_error": "We have no test on such magnets, and in our tests on four magnetic dioxides of actinides HSE06 missed the measured gap by 0.3 eV on average."}, "notes": ["The least direct gap is taken within one spin.", "Spin–orbit coupling, which is left out, splits a partly filled f shell, and may change this gap markedly.", "The remaining notes are on the crystal's structure and ground state.", "A partly filled 5f shell has several states in r²SCAN, and a calculation can end in one that is up to 0.1 eV per atom above the lowest, with another gap and another ranking of the magnetic orders.", "The ground state's moments on neptunium and plutonium are the spins alone, without the orbital moments that spin–orbit coupling brings. The real moments on neptunium and plutonium, and their order, may be quite different, or they may vanish.", "r²SCAN puts the filled 5f levels of neptunium and plutonium too high and the empty ones too low, so the real gap may be much wider than r²SCAN's, as it was by 1.5 to 2 eV in our tests of three dioxides.", "r²SCAN+rVV10 can choose the wrong magnetic order, or give one to a crystal that really has none."], "caution": "The crystal's structure or ground state is in some doubt; see the notes after the results.", "values": {"band_gap_eV": 1.41, "gap_type": "indirect, but nearly direct", "valence_top_at": "Γ", "conduction_bottom_at": "M", "least_direct_gap_eV": 1.43, "least_direct_gap_at": "M", "band_gap_with_spin_orbit_eV": null}, "structure": {"cell": {"a": 7.283, "c": 12.663}, "sites": [["K", "2b", 0, 0, 0], ["Np", "2c", "1/3", "2/3", 0.25], ["Pu", "2d", "2/3", "1/3", 0.25], ["Cl", "12i", 0.005, 0.3638, 0.1287]], "relaxed_in": "r²SCAN+rVV10", "starting_structure": "a calculated one from the Alexandria database"}, "ground_state": {"method": "r²SCAN+rVV10", "program": "dft", "energy_above_hull_meV_per_atom": 93, "band_gap_eV": 0.39, "band_gap_with_spin_orbit_eV": 0.36, "magnetic_order": "ferromagnetic", "kind_of_order_is_decided_in_this_method": false}, "notes_on_the_results": {"notes": ["Both edges belong to the majority spin.", "HSE06 with spin–orbit coupling isn't set up here for magnets. The change that the coupling makes in r²SCAN+rVV10 would leave a gap of 1.38 eV, but what it does to this partly filled shell there needn't hold in HSE06.", "The remaining notes are on the crystal's structure and ground state.", "The magnetic order is undecided, since an order that lay near or below parallel spins in rougher runs has no final run on this structure.", "A distortion to a lower symmetry strains the crystal by up to 2.1% and shifts atoms by up to 0.07 Å, which is averaged out in the structure that is given."]}, "run_times": {"this_property": ["HSE06 single point with band energies, 2 runs (18 atoms, 18 k-points, bands at 6 k-points, spin-polarised): 5.8 to 18 min each on 32 vCPUs.", "PBEsol+U single point, 3 runs (18 atoms, 4 k-points, spin-polarised): 20 s to 3.1 min each on 4 vCPUs (Intel Xeon), summing to 4.5 min.", "PBEsol+U search for the lowest filling of the orbitals (18 atoms, 4 k-points, spin-polarised, light settings): 63 s on 4 vCPUs (Intel Xeon).", "Together these used 13 vCPU-hours."]}}